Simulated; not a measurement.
{"step": "Ru(tmm)(CO)3* → Ru(CO)3* + tmm*", "covered_by": "NH*, 6 in the cell, or 3.8 a nm²", "abbreviations": {"tmm": "trimethylenemethane, C4H6"}, "face": "Ru(0001)", "about": "Part of a network of reactions for the thermal atomic layer deposition of Ru on itself. The slab was cut from the crystal at rev-vdW-DF2's lattice (a = 2.711, c = 4.276 Å), and is 6.4 Å thick, with its lowest 50% of atoms held. In rev-vdW-DF2's tests of this slab with Cl, CO and an adatom, a finer k-mesh than the energies' moved an energy of adsorption by up to 0.01 eV (0.5%), a wider cell (where the site was the same) by 0.01 eV (0.6%), and more held layers by 0.07 eV (3.3%), where the percentages are of those energies' mean size.", "method": "Plane-wave PAW DFT in our DFT code. rev-vdW-DF2 made the structures and vibrations, from starts that learned potentials proposed, and r²SCAN+rVV10, optB88-vdW and RPBE are single points on those structures. optB88-vdW is close kin to rev-vdW-DF2, so their agreement shows little. RPBE has no dispersion, so it binds large fragments too weakly, to the slab and to each other. A star marks what is adsorbed. Energies are electronic, with no zero-point energy unless they say so. PET-MAD ran with D3 dispersion. The slab is Ru100, with its lowest 50 atoms held, in a cell of 1.59 nm² by 25 Å, with a dipole correction. Its k-mesh is 2×2 shifted for structures and 3×3 shifted for energies, which are extrapolated from a Gaussian smearing of 0.2 eV. Each energy had a search for lower electronic states. rev-vdW-DF2's also tested for a magnet, and the other methods have spin only where it found one. In a bond or a structure the slab's atoms are marked (s) and the layer's (l), and z is from the slab's highest atom under the layer alone. Atoms count as bonded within 1.22 times the sum of their covalent radii plus 0.1 Å, and hollows of different stacking aren't told apart. Wavenumbers are with the slab held still, so by the reduced mass the stretch of a bond to one of its atoms is too low, by up to about half where that atom is much the lighter. The layer is held still too, so the stretch of a heavy atom's bond to one of its light atoms can be several times too low. The layer's copies are spectators, and whatever the equation names is added to them. Every structure has that same count, which stay whole on the slab but are arranged anew, and its energy is taken against the layer alone, as its own search arranged it, which needn't be the lowest way. What is added can squeeze the spectators into the rest of a small cell, which can cost more than on a wide face at this coverage. Only a metal atom that is added, bare or in a complex, may bond to spectators, and not if one of its ligands is their like. Any other bond to one counts as another species, and so as another step. Whether such a layer would form, or last at a process's temperature, isn't tested here. Each reactant and product is at its lowest found, in a cell of its own with the whole layer. But Ru(tmm)(CO)3* was sought by landing the free molecule, so a lower form may lie behind a barrier. A path may pass through such a form, and the values still count from the given one.", "the_layer_alone_in_rev-vdW-DF2": {"copies_by_their_bonds": {"N to 3 Ru": 6}}, "search": "The learned potential PET-MAD began 32 scans, tried tops in 96 further arrangements of the spectators, and refined the lowest. DFT tried 3 of its lowest paths, and a lower one may exist. Moves between sites, of the spectators too, are taken to be faster than the step.", "known_errors": ["Against 15 barriers of small molecules on Ru, Rh, Ir and NiAl, derived from measurements (three are those of functionals that match molecular beams, one of them RPBE), the mean absolute error was 0.41 eV (46% of the mean size) in rev-vdW-DF2, 0.50 (55%) in r²SCAN+rVV10, 0.35 (39%) in optB88-vdW and 0.16 (18%) in RPBE. On average rev-vdW-DF2 put the 7 from the gas 0.56 eV (77%) too low, the 5 splittings on the surface 0.29 eV (31%) too low and the 3 recombinations 0.28 eV (22%) too high. In rev-vdW-DF2, 29 differences between them of over 0.2 eV (0.87 on average) were 58% off, and 86% had the right sign. So rev-vdW-DF2 missed our pass mark (0.2 eV and 25%, with differences under 50% off and 85% right in sign). RPBE met it. Trends between faces are barely tested. No measured case had a halogen, a precursor or a large ligand, or was on Mo or a silicide.", "In all 26 whole reactions that were checked against tabulated enthalpies (of metal halides, carbonyls and RuO₄), all four methods put the way from the gaseous precursor to the film too far uphill, by a mean 1.6 to 1.9 eV a molecule (47% to 57% of the mean size). Their spread doesn't show this error, and how it's shared among the steps is unknown.", "That check is of clean faces. Among spectators only two values were checked, water's binding among O on Ru and CO's barrier to burning among O on Rh (with 0.44 of a layer, against the measured 0.5), and the mean absolute error was 0.18 eV (20% of the mean size) in rev-vdW-DF2, 0.33 (37%) in r²SCAN+rVV10, 0.18 (21%) in optB88-vdW and 0.27 (30%) in RPBE. These are too few for a pass.", "A lower arrangement may exist. A fragment that is no step's reactant has seldom had such a start.", "Of 161 random states and tops on covered faces, a search twice as long from another seed found one lower by over 0.1 eV for 29 (18%), by 1.12 eV at most, and only a higher one for 25. It found one for 1 of the 2 that had none.", "In 14 random cases with no spin in the narrower cells, VASP's r²SCAN+rVV10 gave the saddles' heights over their two ends within 0.008 eV of this program's on average (1.0% of their mean size), and 0.04 eV at worst."], "outcome": "The top is a saddle that was converged on DFT's forces, with a negative curvature along its mode. DFT relaxations from its two sides gave the structures before and after it. Those could stop at 0.05 eV/Å, so either may be a shelf and no true minimum. It's the highest point of a path of several stages, not all of which DFT followed. The reactants are still whole on both sides of this saddle, so it only changes how they're bound. A further search went on from there towards the products, and its top lies 0.89 eV lower in rev-vdW-DF2, though that is no converged saddle.", "top_above_the_reactants_eV": {"covered": {"r²SCAN+rVV10": 0.94, "optB88-vdW": 0.84, "RPBE": 0.83}, "clean": {"rev-vdW-DF2": 0.41, "r²SCAN+rVV10": 0.39, "optB88-vdW": 0.49, "RPBE": 0.68}}, "top_above_the_free_molecule_eV": {"covered": {"rev-vdW-DF2": -2.02, "r²SCAN+rVV10": -2.46, "optB88-vdW": -1.84, "RPBE": 0.47, "range": "2.93 eV, 173% of their mean size (0.62 eV without RPBE)", "signs": "differ, but only by RPBE's"}, "clean": {"rev-vdW-DF2": -2.99, "r²SCAN+rVV10": -3.6, "optB88-vdW": -2.72, "RPBE": -0.39}}, "rise_of_the_top_from_the_clean_face_eV": {"r²SCAN+rVV10": 1.14, "optB88-vdW": 0.89, "RPBE": 0.87, "signs": "agree"}, "entrance": "PET-MAD pressed the molecule through the layer onto the slab and lifted it off in several ways, and DFT relaxed only the highest point of the lowest one or two, with the height of its centre held and springs that keep its bonds from stretching far, which can raise it. A point whose layer then moved by over 0.8 Å is passed over, so the easiest way in may be lower. It lay 3.5 Å from the slab, and at -0.38 eV against the free molecule in rev-vdW-DF2. So no clear barrier over the gas was seen, but the potential may hide one further in.", "rates": {"about": "By transition-state theory, at kT/h over the highest in free energy of the top and the two sides, with no tunnelling, diffusion or count of equivalent paths. Where two fragments meet, a constant is per site, and is to be multiplied by both coverages. The adsorbate's atoms vibrate harmonically on a rigid slab, with imaginary modes and those under 50 cm⁻¹ raised to that, which understates the entropy of what is loosely bound. They leave out the layer's own vibrations and the entropy of its arrangements. The products apart have no energy here, so no rise to them is counted.", "°C": [200, 300, 400], "forward": {"rev-vdW-DF2_zero_point_change_to_the_top_eV": -0.04, "rev-vdW-DF2_prefactor_over_the_top_at_300_°C_per_s": "7.0e+12", "log10_rate_constant_per_s": {"rev-vdW-DF2": [4.1, 5.6, 6.7], "r²SCAN+rVV10": [3.3, 5.0, 6.2], "optB88-vdW": [4.2, 5.8, 6.9], "RPBE": [4.4, 5.9, 7.0], "range": [1.1, 0.9, 0.8], "range_without_RPBE": [0.9, 0.8, 0.7]}}, "from_the_gas": {"about": "Of an ideal gas that is trapped at every collision, and then either leaves or takes this step, on 15 sites a nm². It assumes a free way to where the path begins, which may be a ready hole in the layer, so the real chance may be orders of magnitude lower.", "collisions_per_site_and_s_at_10_Pa": [5200.0, 4700.0, 4400.0], "log10_chance_per_collision_if_the_way_in_is_free": {"rev-vdW-DF2": [0.0, 0.0, 0.0], "r²SCAN+rVV10": [0.0, 0.0, 0.0], "optB88-vdW": [0.0, 0.0, 0.0], "RPBE": [-10.1, -9.3, -8.7], "range": [10.1, 9.3, 8.7], "range_without_RPBE": [0.0, 0.0, 0.0]}}}, "in_rev-vdW-DF2": {"apart": {"Ru(tmm)(CO)3*": "Ru to 3 Ru; C to 1 Ru; C to 3 Ru (×2); O to 1 Ru (×2)"}, "along_the_path": {"before": {"eV_against_the_top_on_the_structures_mesh": -0.42, "parting_Ru1–C9_Å": 2.19, "bonded": "Ru to 3 Ru; C to 1 Ru (×2); C to 3 Ru; O to 1 Ru"}, "top": {"eV_against_the_top_on_the_structures_mesh": 0.0, "parting_Ru1–C9_Å": 2.19, "bonded": "Ru to 3 Ru; C to 1 Ru (×2); C to 3 Ru; O to 1 Ru"}, "after": {"eV_against_the_top_on_the_structures_mesh": -0.73, "parting_Ru1–C9_Å": 2.18, "bonded": "Ru to 4 Ru; C to 1 Ru (×2); C to 2 Ru; H to 1 Ru; C to 3 Ru; O to 1 Ru (×2)"}}, "at_the_top": {"bonds_to_the_slab_Å": {"Ru1–Ru(s)": [2.72, 2.79, 2.97], "C2–Ru(s)": [2.19], "C14–Ru(s)": [2.01, 2.23, 2.27], "O15–Ru(s)": [2.22], "C16–Ru(s)": [2.02]}, "own_bonds_Å": {"Ru1–C5": 2.26, "C2–C5": 1.48, "Ru1–C6": 2.45, "C5–C6": 1.43, "Ru1–C9": 2.19, "C5–C9": 1.43, "Ru1–C12": 1.87, "C12–O13": 1.16, "Ru1–C14": 2.11, "C14–O15": 1.26, "Ru1–C16": 1.98, "C16–O17": 1.23}, "bader_charge_e": -1.21, "bader_charges_e": {"Ru1": 0.64, "C2": -0.17, "C5": -0.05, "C6": -0.19, "C9": -0.12, "C12": 0.92, "O13": -1.12, "C14": 0.35, "O15": -1.07, "C16": 0.56, "O17": -1.11}, "work_function_eV": {"the_layer_alone": 4.18, "with_it": 4.25}, "wavenumbers_cm-1": "127i 40 52 66 90 103 105 137 154 156 229 234 259 310 318 347 357 374 397 418 434 439 478 486 507 579 596 606 639 778 836 840 929 932 972 1014 1064 1288 1306 1369 1380 1423 1442 1519 1955 2808 2860 2984 3023 3064 3101", "to_the_nearest_spectators_Å": ["H4–N(l) 3.23", "O17–N(l) 3.57", "O17–N(l) 3.89"], "structure_Å": "Ru1 0.00 0.00 2.23; C2 2.70 -1.83 2.06; H3 3.06 -2.87 2.23; H4 3.47 -1.14 2.41; C5 1.43 -1.65 2.82; C6 0.28 -2.42 2.48; H7 0.45 -3.36 1.91; H8 -0.56 -2.50 3.18; C9 1.31 -0.66 3.85; H10 2.19 -0.03 4.06; H11 0.69 -0.88 4.72; C12 -0.93 0.85 3.61; O13 -1.51 1.42 4.44; C14 -1.84 -0.61 1.38; O15 -2.74 -1.21 2.02; C16 1.07 1.58 1.70; O17 1.67 2.57 2.12; Ru(s) -0.35 -1.64 0.00; Ru(s) -1.73 0.81 -0.04; Ru(s) 1.05 0.78 -0.16; Ru(s) 2.39 -1.60 -0.09; Ru(s) -3.13 -1.63 -0.12; N(l) 6.45 -0.94 1.17; N(l) 4.95 1.51 1.20; N(l) 2.42 6.26 1.17"}}, "notes": ["On the clean face, the reactants are still whole on both sides of the saddle, so it only changes how they're bound."], "doubts": ["Some of these results are doubtful; see the notes after them."], "notes_on_the_results": {"doubts": ["In rev-vdW-DF2 2 of 4 starts of Ru(tmm)(CO)3* didn't stay as they were. The lowest of those became Ru(tmm)(CO)2* + CO*, 0.25 eV below the given state, which may be short-lived.", "In rev-vdW-DF2 1 of 5 starts of Ru(tmm)(CO)3* on the clean face didn't stay as they were. The lowest of those became Ru(tmm)(CO)2* + CO*, 0.20 eV below the given state, which may be short-lived."]}, "run_times": ["a search for a fragment's layers with the learned potential PET-MAD (162 atoms): 2,599 s on 16 vCPUs (AMD EPYC).", "anneals by molecular dynamics, and relaxations with a learned potential, and not DFT (112 atoms): 93 s on one shared H100.", "relaxations with a learned potential, and not DFT (112 atoms): 1 s on one shared H100.", "rev-vdW-DF2 relaxation of a slab in our DFT code, 4 runs (112 atoms): 84 to 139 s each on 16 vCPUs (AMD EPYC).", "rev-vdW-DF2 single point on a slab in our DFT code, with a search for lower electronic states, 4 runs (112 to 129 atoms): 97 to 1,168 s each on 16 vCPUs (AMD EPYC).", "a search for a fragment's poses with the learned potential PET-MAD (117 atoms): 906 s on 16 vCPUs (AMD EPYC).", "a search for a step's saddles with the learned potential PET-MAD, 4 runs (117 to 129 atoms): 2,198 to 4,199 s each on 16 vCPUs (AMD EPYC).", "a search for a fragment's poses among spectators with the learned potential PET-MAD (129 atoms): 1,040 s on 16 vCPUs (AMD EPYC).", "rev-vdW-DF2 search for a saddle and its ends in our DFT code, with the learned potential PET-MAD choosing the steps, 2 runs (129 atoms): 5,582 to 6,579 s each on 16 vCPUs (AMD EPYC).", "r²SCAN+rVV10 single point on a slab in our DFT code, with a search for lower electronic states, 2 runs (112 to 129 atoms): 424 to 444 s each on 16 vCPUs (AMD EPYC).", "optB88-vdW single point on a slab in our DFT code, with a search for lower electronic states, 2 runs (112 to 129 atoms): 148 to 509 s each on 16 vCPUs (AMD EPYC, Intel Xeon).", "RPBE single point on a slab in our DFT code, with a search for lower electronic states, 2 runs (112 to 129 atoms): 75 to 122 s each on 16 vCPUs (AMD EPYC).", "rev-vdW-DF2 force constants of an adsorbate by finite differences in our DFT code, 3 runs (129 atoms): 1,258 to 1,838 s each on 16 vCPUs (AMD EPYC, Intel Xeon)."]}